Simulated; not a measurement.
{"formula": "As2Se3", "space_group": "P2_1/c", "property": "a dopant's or impurity's charge states, levels and formation energy", "of": {"defect": "interstitial Na"}, "series": ["Guests between the atoms in As2Se3 (P2_1/c)", "Na between the atoms in different crystals"], "results": {"r²SCAN+rVV10": {"method": {"name": "r²SCAN+rVV10 supercell at one k-point, searched from several starting structures in PBEsol, with more supplied afterwards, corrected for its size, and set against HSE06's band edges, with the energies of the states that are stable or nearly so from a larger supercell of 120 atoms at four k-points", "program": "VASP 6.6.1 for the supercells and the alignment of the band edges, and our DFT code for the host's permittivities, gap in HSE06 and competing phases, with our own scripts for the search, the relaxations and the size correction", "known_error": "As it's run here, against 10 measured levels of interstitials (all in Si or Ge), this method was 0.08 eV off on average, or 7% of the gap (18% at worst), where guessing mid-gap is 27% off. Any that it didn't find in the gap (2) count as at its edge. That passed our mark. The tests of the method as it's run here weren't blind: the calculation, and our rules for which values count, were refined after results on those cases had been seen, though nothing was fitted to them. Formation energies were checked only for 8 interstitial 3d metals in Si, and were 0.43 eV (16%) from measured ones on average, and mostly too low.", "formation_energies": "They are VASP's, all raised by 0.02 eV, which is our DFT code's difference from it on single points at a charge of +1, each with its own elements. That is because VASP's PAW files here are lighter."}, "values": {"host_band_gap_in_HSE06_eV": 2.0, "stable_charges": [1], "further_charges_may_be_stable": true, "transition_levels": [], "formation_energy_with_fermi_level_at_valence_band_top_eV": {"+1": -0.34}, "formation_energy_with_fermi_level_in_mid_gap_eV": 0.66, "growth_for_these_energies": {"favours_the_defect": "most", "chemical_potentials_from_elements_at_0_K_eV": {"Na": -2.1}, "in_equilibrium_with": ["elemental As", "solid NaAsSe₂ from the Materials Project"]}}, "bader_charges": {"method": "Bader's partition of r²SCAN+rVV10's density in our DFT code, on VASP's structures and spins, in units of e. They are usually much smaller than formal charges.", "by_the_cell's_charge": {"+1": {"guest": 0.84, "nearest_neighbours": [{"element": "Se", "count": 6, "mean_charge": -0.44, "in_the_perfect_crystal": -0.34}]}, "−3": {"guest": 0.84, "nearest_neighbours": [{"element": "As", "count": 2, "mean_charge": 0.16, "in_the_perfect_crystal": 0.54}, {"element": "Se", "count": 5, "mean_charge": -0.55, "in_the_perfect_crystal": -0.37}]}}}, "second_code": {"method": "Our DFT code repeated the stable states in r²SCAN+rVV10 as single points on VASP's structures and spins, with its own PAW files and its own energies of the elements. It then searched each for a lower electronic state, with the spin free and the atoms held. The structures, the band edges, any change in a larger supercell and any hydrogen-like estimate are taken from the first calculation, so those aren't checked.", "formation_energy_from_the_elements_in_mid_gap": {"VASP_eV": -1.47, "dft_eV": -1.45, "difference_as_percent": 1.2}, "search_by_charge": {"+1": "It found no state more than 0.05 eV lower.", "−3": "It found no state more than 0.05 eV lower."}}}, "HSE06": {"method": {"name": "HSE06 supercell at one k-point, with the atoms relaxed from where r²SCAN+rVV10 left them after a search in PBEsol, and from the structures that were supplied afterwards, and corrected for its size, with r²SCAN+rVV10's changes of energy in a larger supercell of 120 atoms at four k-points", "program": "Our DFT code, after the semilocal runs in VASP 6.6.1, with our own scripts for the search, the relaxations and the size correction", "known_error": "As it's run here, against 9 measured levels of interstitials (all in Si or Ge), this method was 0.13 eV off on average, or 12% of the gap (28% at worst), where guessing mid-gap is 26% off. Any that it didn't find in the gap (2) count as at its edge. That missed our pass mark, since it lacked over a fifth of the levels. It gave no value for 1 more. The tests of the method as it's run here weren't blind: the calculation, and our rules for which values count, were refined after results on those cases had been seen, though nothing was fitted to them."}, "values": {"host_band_gap_eV": 2.04, "stable_charges": [1], "further_charges_may_be_stable": true, "transition_levels": []}}, "DD-RSH-CAM": {"method": {"name": "DD-RSH-CAM supercell at one k-point, with the atoms relaxed from where r²SCAN+rVV10 left them after a search in PBEsol, and from the structures that were supplied afterwards, and corrected for its size, with r²SCAN+rVV10's changes of energy in a larger supercell of 120 atoms at four k-points", "program": "Our DFT code, after the semilocal runs in VASP 6.6.1, with our own scripts for the search, the relaxations and the size correction", "known_error": "As it's run here, against 9 measured levels of interstitials (all in Si or Ge), this method was 0.23 eV off on average, or 20% of the gap (54% at worst), and mostly too high, where guessing mid-gap is 26% off. Any that it didn't find in the gap (2) count as at its edge. That missed our pass mark, since it lacked over a fifth of the levels. It gave no value for 1 more. The tests of the method as it's run here weren't blind: the calculation, and our rules for which values count, were refined after results on those cases had been seen, though nothing was fitted to them."}, "values": {"host_band_gap_eV": 2.16, "stable_charges": [1], "further_charges_may_be_stable": true, "transition_levels": []}}}, "formation_energy_from_the_elements_in_mid_gap": {"about": "The guest comes from its element at 0 K, and any atom that it replaces returns to its own, so no compound limits their chemical potentials. The Fermi level is in the middle of HSE06's gap, and each method has its own lowest charge there. The elements have r²SCAN's structures and magnetic orders in each method, but for weak moments and moves worth under 0.05 eV, and any change that r²SCAN found in a larger supercell is added in each. Unless it's noted otherwise, the r²SCAN and rev-vdW-DF2 values are VASP's, shifted by our DFT code's difference from it on single points in r²SCAN. The HSE06 value comes from the same code and supercells as its levels, with no dispersion forces. The rev-vdW-DF2 value comes from single points in VASP on r²SCAN's structures and spins, at each charge within 0.5 eV of the lowest in r²SCAN. HSE06's and rev-vdW-DF2's formation energies haven't been checked against measurements.", "r²SCAN+rVV10": {"program": "VASP, shifted towards our DFT code", "charge": 1, "energy_eV": -1.45}, "HSE06": {"program": "our DFT code", "charge": 1, "energy_eV": -1.24, "by_charge_with_fermi_level_at_valence_band_top_eV": {"+1": -2.26}}, "rev-vdW-DF2": {"program": "VASP, shifted towards our DFT code", "charge": 1, "energy_eV": -1.31}, "agreement": {"on_the_sign": "they agree", "spread_eV": 0.21, "spread_as_percent_of_the_mean_size": 16}}, "explaining_quantities": {"about": "These are for the first supercell, and the charges that came out stable, except those whose energy is only an estimate. Each functional relaxes from the last one's structure, and stops once it's predicted to gain under 8 meV more (16 in r²SCAN, after its first step), so distances may be a few hundredths of an Å off its own minimum, or still the last one's. One k-point can split bonds that should be equal, by as much as 6% for a soft centre in a narrow gap, and so a splitting of that size doesn't show a real distortion. A guest's move off its site may be false too. Orbitals are Kohn–Sham ones at the supercell's one k-point, which misses the band edges, and count from that functional's own valence-band top with no correction for the cell's charge, so they aren't transition levels. The nearest atoms needn't all be bonded.", "host_band_edges_on_r²SCAN+rVV10's_structure_with_the_mean_potentials_aligned": {"r²SCAN+rVV10": {"valence_band_top_eV": 0.0, "conduction_band_bottom_eV": 1.48}, "HSE06": {"valence_band_top_eV": -0.25, "conduction_band_bottom_eV": 1.75}}, "host_static_permittivity_in_r²SCAN_principal_values": [7.4, 12.0, 14.9], "r²SCAN+rVV10": {"moments_and_shares": "within VASP's atomic spheres", "by_charge": {"+1": {"nearest_atoms_Å": {"Se": [2.79, 2.79, 2.82, 2.83, 2.95, 2.95]}, "largest_move_of_a_host_atom_Å": 0.37, "the_cell's_moment_μB": 0, "highest_filled_orbital": {"eV": -0.18, "percent_on_the_guest": 0}, "lowest_empty_orbital": {"eV": 1.57, "percent_on_the_guest": 0}}, "-3": {"is_settled": false, "nearest_atoms_Å": {"Se": [2.85, 2.89, 2.92, 3.19, 3.29], "As": [2.86, 2.95, 3.53]}, "largest_move_of_a_host_atom_Å": 2.63, "the_cell's_moment_μB": 0, "highest_filled_orbital": {"percent_on_the_guest": 0}, "lowest_empty_orbital": {"eV": 1.61, "percent_on_the_guest": 0}}}}, "HSE06": {"moments_and_shares": "Hirshfeld's and Voronoi's, in our DFT code", "by_charge": {"+1": {"nearest_atoms_Å": {"Se": [2.8, 2.81, 2.83, 2.83, 2.95, 2.95]}, "largest_move_of_a_host_atom_Å": 0.36, "the_cell's_moment_μB": 0, "highest_filled_orbital": {"eV": -0.2, "percent_on_the_guest": 1}, "lowest_empty_orbital": {"eV": 2.13, "percent_on_the_guest": 0}}, "-3": {"is_settled": false, "nearest_atoms_Å": {"Se": [2.85, 2.89, 2.91, 3.23, 3.34], "As": [2.87, 2.99, 3.56]}, "largest_move_of_a_host_atom_Å": 2.63, "the_cell's_moment_μB": 0, "highest_filled_orbital": {"eV": 0.38, "percent_on_the_guest": 1}, "lowest_empty_orbital": {"eV": 2.18, "percent_on_the_guest": 0}}}}, "DD-RSH-CAM": {"moments_and_shares": "Hirshfeld's and Voronoi's, in our DFT code", "by_charge": {"+1": {"nearest_atoms_Å": {"Se": [2.8, 2.8, 2.82, 2.83, 2.95, 2.95]}, "largest_move_of_a_host_atom_Å": 0.36, "the_cell's_moment_μB": 0, "highest_filled_orbital": {"eV": -0.2, "percent_on_the_guest": 1}, "lowest_empty_orbital": {"eV": 2.27, "percent_on_the_guest": 0}}, "-3": {"is_settled": false, "nearest_atoms_Å": {"Se": [2.85, 2.89, 2.9, 3.23, 3.34], "As": [2.87, 2.99, 3.56]}, "largest_move_of_a_host_atom_Å": 2.63, "the_cell's_moment_μB": 0, "highest_filled_orbital": {"eV": 0.38, "percent_on_the_guest": 2}, "lowest_empty_orbital": {"eV": 2.31, "percent_on_the_guest": 0}}}}}, "structure": {"host": {"relaxed_in": "r²SCAN+rVV10", "relaxed_by": "our DFT code", "cell": {"a": 4.322, "b": 9.996, "c": 12.807, "beta": 109.2}, "sites": [["As", "4e", 0.108, 0.1757, 0.4892], ["As", "4e", 0.3747, 0.1973, 0.7645], ["Se", "4e", 0.1281, 0.6193, 0.5974], ["Se", "4e", 0.3178, 0.0911, 0.3468], ["Se", "4e", 0.4401, 0.702, 0.3782]], "starting_structure": "a measured one from the Crystallography Open Database"}, "defect_in_r²SCAN+rVV10": {"supercell_vectors_Å": [[0.0, 9.996, 0.0], [0.104, 0.0, 12.094], [12.967, 0.0, 0.006]], "the_16_nearest_atoms_from_the_guest_by_charge_Å": {"+1": [["Se", -0.24, 2.38, 1.44], ["Se", 0.24, -2.37, -1.45], ["Se", 2.18, 1.21, -1.33], ["Se", -2.19, -1.22, 1.32], ["Se", -2.39, 1.28, -1.15], ["Se", 2.39, -1.29, 1.13], ["As", -0.51, -1.95, 2.94], ["As", 0.5, 1.95, -2.95], ["As", -1.69, 3.4, -0.26], ["As", 1.68, -3.41, 0.24], ["As", 2.75, 3.25, -0.19], ["As", -2.75, -3.26, 0.18], ["Se", 0.09, -4.07, 1.95], ["Se", -0.09, 4.06, -1.97], ["Se", 2.05, 0.93, 4.1], ["Se", -2.06, -0.94, -4.11]], "-3, not settled": [["Se", -1.71, 1.86, -1.32], ["As", 1.68, -0.96, 2.1], ["Se", -1.7, -0.74, 2.22], ["Se", 0.34, 2.35, 1.7], ["As", -0.29, 0.79, -2.83], ["Se", -1.63, -2.3, -1.5], ["Se", 2.88, 1.25, -0.99], ["As", 1.12, -3.34, 0.17], ["As", 1.81, 1.28, 3.17], ["As", -1.86, 1.45, 3.1], ["Se", 2.71, -2.51, -1.49], ["As", -4.13, 0.56, 0.43], ["As", -3.2, -3.05, 0.22], ["Se", -3.47, 2.52, 1.58], ["Se", 4.06, -1.06, 2.07], ["Se", 0.39, 4.59, -0.86]]}}}, "notes": {"on all the methods": ["Charges from +1 to −3 were calculated, in a supercell of 60 atoms whose images lie 10.0 Å apart. There, at one mean-value k-point, away from Γ, VASP relaxed 66 defect structures with PBEsol, and then, with r²SCAN+rVV10, the best at each charge that the defect held. A relaxation stops, often at its first step in the second functional, once it is predicted to gain under 4 meV more in the first or 8 meV in the second (16 after its first step), and that gain is counted. One that runs out of steps may have up to 50 meV left. The size correction (after Kumagai and Oba) uses a static permittivity of 7.4 to 14.9 by axis. Of the structures in PBEsol, 24 began from random places, at charges of +1 and −1, and five of these came to no usable end. Where PBEsol left other forms near the best there, the lowest few were relaxed in r²SCAN+rVV10 too. Last, two in PBEsol began from the best structure of a nearby charge. That stage found no clearly lower state that is counted. Since the first supercell's size can decide between close structures, two more of them, at a charge of −1, were relaxed in r²SCAN+rVV10 in a larger one too. No clearly lower state came of that. After all that, two more structures were supplied, since other runs of ours suggested a lower state or a further stable charge. At −2 and −3 there were two that we had reached by relaxations, at this charge or others, from a starting structure with the guest in a host atom's place and that atom beside it. Each was relaxed in r²SCAN+rVV10 in the first supercell and, if it was sound there, in the larger one, which decides. At −2 and −3 it gave the only state that the defect holds by itself in r²SCAN+rVV10. This study's search in PBEsol hadn't reached −2 and −3. Each form that we had reached so was also tried in PBEsol at any nearby charge where it seemed promising, and only the best were supplied.", "But for what was supplied, only its likeliest places and some random ones were calculated, so a lower one may have been missed.", "A guest that takes a host atom's site, and leaves that atom between the others, can count as this defect too, but the search often misses such forms. The values aren't compared with those of the two as separate defects, which may cost less.", "At a charge of −3 it has in effect taken one As's site in the first supercell, so the atom without a site is the host's.", "Only the nearest neighbours are listed, so longer bonds may be left out.", "Every value leaves out spin–orbit coupling, which in r²SCAN+rVV10 hardly changes the host's gap.", "The host was relaxed with its symmetry kept. On a coarser k-mesh that both codes took, VASP's gap with the supercell's PAW files differs from our DFT code's in HSE06 by −0.006 eV (−0.3%), and in DD-RSH-CAM by +0.011 eV (+0.5%).", "DD-RSH-CAM's share of exact exchange comes from the electronic permittivity in r²SCAN, and wasn't made self-consistent. Fitted to the screening in the random-phase approximation on r²SCAN's bands, its inverse range is 1.20 Å⁻¹.", "The search can still miss a lower structure. In 91 settled defects of a random sample, twelve further random starting structures at each charge that they held lowered the least energy at some Fermi level by over 0.1 eV in 11, in r²SCAN's first supercell. The median of those falls was 0.4 eV (17% of the gap), and the largest 1.9 eV. Counting unstable charges too, 27 of 424 states fell by over 0.1 eV. This record's values include no such further random structures.", "To scale any error here, 0.1 eV is 5% of this crystal's gap in HSE06. The tests and other runs of ours that the methods' notes cite mostly used earlier builds of the programs."], "on r²SCAN+rVV10": ["Aligned by the mean electrostatic potential, HSE06's valence-band top lies 0.25 eV below r²SCAN+rVV10's, and its conduction-band bottom 0.26 eV above r²SCAN+rVV10's, whose gap is 1.48 eV with the supercell's settings. Unless it is said below, a deep level stays put while those edges move, so its depth changes by that edge's shift.", "With r²SCAN+rVV10, VASP also relaxed the states that are stable or nearly so in a larger supercell, of 120 atoms whose images lie 15.7 Å apart, and corrected them likewise. That changed their energies by +0.01 eV at +1, +0.04 eV at −1, +0.03 eV at −2 and +0.09 eV at −3. In that cell they and the perfect crystal were last relaxed with four k-points in place of one, which by itself changed their energies by up to 0.04 eV. The results include those changes, while the structures and the relaxation that follows a capture are the first cell's. Any other charge takes the change of the nearest one that was repeated. Counting from the valence-band top, the first cell alone gave (+1/−3) at 1.67 eV. Not all of that is settled.", "At a charge of +1, it has 6 Se at 2.79 to 2.95 Å. At a charge of −3, it has 5 Se at 2.85 to 3.29 Å and 2 As at 2.86 to 2.95 Å, and one As atom has moved 2.6 Å away from it.", "At a charge of −1 it or the atoms near it can rearrange, but the best such structure that was found misses being stable by 0.19 eV where it comes nearest: it has 3 As at 2.75 to 2.97 Å and 3 Se at 2.78 to 3.10 Å, and one As atom has moved 1.1 Å away from it.", "From its element at 0 K, whatever else that would form, it costs 2.10 eV less.", "The following capture's numbers are only for information, and aren't settled, since the energy of one of its two charges isn't. At a charge of −3 the defect can capture a hole from the valence-band top, which frees 1.32 eV. The atoms then move, by 5.4 amu^½ Å in mass-weighted distance, and give 0.19 eV to phonons, so the emission peaks at 1.13 eV. By the forces that set off that motion, the phonons' mean energy is 11 meV, and so the Huang–Rhys factor is 18. That makes the band 0.10 eV wide at half its height in the cold, and 0.23 eV at 300 K. The two states' parabolas cross 1.7 eV up, which is the classical barrier to capture without light. Any error in HSE06's gap passes into these energies. This capture is at the level (−2/−3), 1.32 eV above the valence-band top and 0.68 eV below the conduction-band bottom. That isn't among the levels above, since the state at a charge of −2 misses being stable by 0.38 eV where it comes nearest. In that state, with one unpaired electron and 56% of the atoms' spin on one As and one Se, it has 5 Se at 2.86 to 3.45 Å and 3 As at 2.89 to 3.40 Å, and one As atom has moved 2.6 Å away from it.", "At a charge of +1 and −1 at least one starting structure didn't settle, or moved atoms too far out for this cell, and is left out. At a charge of −3 the defect has more electrons than its kind usually holds. The extra electrons may be trapped on the host's atoms beside it, and no run shows whether they would be lower if trapped far away. The study stops at a charge of −3, though the defect may have room for more electrons. So a level may be missing, and the formation energy too high where the Fermi level is high.", "A charge more negative than 0 would be unusual for this defect, and isn't counted. Whether a charge more negative than +1 is stable isn't known, since that turns on an energy that this method can't give.", "These numbers aren't settled, and are only for information. With the Fermi level at the valence-band top, the formation energy came out at 3.24 eV at a charge of −1, 5.12 eV at −2 and 6.44 eV at −3. Counted from the valence-band top, the runs put the level (+1/−3) at 1.70 eV.", "With the Fermi level less than 0.34 eV above the valence-band top its energy is below zero, so it would form until it had pushed the Fermi level back.", "The chemical potentials rest on energies at 0 K in r²SCAN+rVV10, by our DFT code, of the elements, the host and any competing phases, each relaxed within its symmetry and searched for lower magnetic states in small cells. Those phases were picked from lists of known and predicted crystals by earlier calculations and learned potentials' estimates, so one may have been missed. Unmeasured cells that seem to be only the host with a little of the guest weren't counted."], "on HSE06": ["Our DFT code then relaxed the perfect cell and four of the defect's structures in HSE06, on the same lattice but without dispersion forces. The perfect cell's atoms moved by up to 0.03 Å, which gained 0.11 eV, and the defect's structures were given the same moves beforehand. The valence-band top and the gap of 2.04 eV are HSE06's by our DFT code for the crystal's own cell, whose atoms were relaxed likewise, but on a k-mesh and with its symmetry kept. That widened the gap by 0.04 eV.", "The study in r²SCAN has these doubts. A charge more negative than 0 would be unusual for this defect, and isn't counted. Whether a charge more negative than +1 is stable isn't known, since that turns on an energy that this method can't give. The hybrid started only from what was supplied, and from that study's structures, so a level beside a charge of −3 isn't settled here either.", "At each structure's end our DFT code searched for a lower electronic state, with the net spin free. The atoms were held in that search, so it can miss a state that is lower only once they have moved. For the states that count it found none more than 0.03 eV lower.", "Last, this hybrid relaxed the defect straight from each supplied structure. At −2 and −3 that gave the state that counts, whose gain on relaxing is from there.", "With r²SCAN+rVV10, VASP also relaxed the states that are stable or nearly so in a larger supercell, of 120 atoms whose images lie 15.7 Å apart, and corrected them likewise. That changed their energies by +0.01 eV at +1, +0.04 eV at −1, +0.03 eV at −2 and +0.09 eV at −3. In that cell they and the perfect crystal were last relaxed with four k-points in place of one, which by itself changed their energies by up to 0.04 eV. HSE06 wasn't run in that cell, and its energies at those charges are given the same changes. Any other charge takes the change of the nearest one that was repeated.", "As the Fermi level rises through the gap, the defect's charge seems to go from +1 to −3. (+1/−3) isn't settled, and came out 1.80 eV above the valence-band top and 0.24 eV below the conduction-band bottom. It takes more than one electron at once (negative U), and there the charge 0 lies 0.16 eV higher by a hydrogen-like estimate, −1 lies 0.18 eV higher and −2 lies 0.40 eV higher.", "Counting from the valence-band top, the study from r²SCAN+rVV10's energies, in HSE06's gap of 2.00 eV on r²SCAN's structure, has (+1/−3) at 1.69 eV. Not all of that study's levels are settled.", "At a charge of +1, it has 6 Se at 2.80 to 2.95 Å. At a charge of −3, it has 5 Se at 2.85 to 3.34 Å and 2 As at 2.87 to 2.99 Å, and one As atom has moved 2.6 Å away from it.", "At a charge of −1 it can rearrange, but the best such structure that was found misses being stable by 0.18 eV where it comes nearest: it has 3 As at 2.76 to 2.98 Å and 3 Se at 2.81 to 3.12 Å, and one As atom has moved 1.1 Å away from it.", "The defect's own relaxation in HSE06 gained 0.01 eV at +1, 0.03 eV at −1, 0.06 eV at −2 and 0.03 eV at −3.", "The following capture's numbers are only for information, and aren't settled, since one of its two states isn't counted as stable. At a charge of −3 the defect can capture a hole from the valence-band top, which frees 1.40 eV. The atoms then move, by 6.6 amu^½ Å in mass-weighted distance, and give 0.32 eV to phonons, so the emission peaks at 1.08 eV. By the forces that set off that motion, the phonons' mean energy is 11 meV, and so the Huang–Rhys factor is 29. That makes the band 0.14 eV wide at half its height in the cold, and 0.31 eV at 300 K. The two states' parabolas cross 0.90 eV up, which is the classical barrier to capture without light. Any error in HSE06's gap passes into these energies. This capture is at the level (−2/−3), 1.40 eV above the valence-band top and 0.64 eV below the conduction-band bottom. That isn't among the levels above, since the state at a charge of −2 misses being stable by 0.40 eV where it comes nearest. In that state, with one unpaired electron and 63% of the atoms' spin on one As and one Se, it has 4 Se at 2.86 to 3.08 Å and 3 As at 2.89 to 3.43 Å, and one As atom has moved 2.5 Å away from it.", "At a charge of +1 and −1 at least one starting structure didn't settle, or moved atoms too far out for this cell, and is left out. That near the conduction-band bottom, and at so high a charge, (+1/−3) may not lie in the gap at all, given the error of the correction for the cell's size. At a charge of −3 the defect has more electrons than its kind usually holds. The extra electrons may be trapped on the host's atoms beside it, and no run shows whether they would be lower if trapped far away. The study stops at a charge of −3, though the defect may have room for more electrons. So a level may be missing where the Fermi level is high."], "on DD-RSH-CAM": ["Our DFT code then relaxed the perfect cell and four of the defect's structures in DD-RSH-CAM, on the same lattice but without dispersion forces. The perfect cell's atoms moved by up to 0.03 Å, which gained 0.12 eV, and the defect's structures were given the same moves beforehand. The valence-band top and the gap of 2.16 eV are DD-RSH-CAM's by our DFT code for the crystal's own cell, whose atoms were relaxed likewise, but on a k-mesh and with its symmetry kept. That widened the gap by 0.04 eV. DD-RSH-CAM's share of exact exchange falls from 100% at short range to 11% at long range, which is the inverse of the crystal's electronic permittivity, and is half way between at 0.4 Å.", "The study in r²SCAN has these doubts. A charge more negative than 0 would be unusual for this defect, and isn't counted. Whether a charge more negative than +1 is stable isn't known, since that turns on an energy that this method can't give. The hybrid started only from what was supplied, and from that study's structures, so a level beside a charge of −3 isn't settled here either.", "At each structure's end our DFT code searched for a lower electronic state, with the net spin free. The atoms were held in that search, so it can miss a state that is lower only once they have moved. For the states that count it found none more than 0.03 eV lower.", "Last, this hybrid relaxed the defect straight from each supplied structure. At −2 and −3 that gave the state that counts, whose gain on relaxing is from there.", "With r²SCAN+rVV10, VASP also relaxed the states that are stable or nearly so in a larger supercell, of 120 atoms whose images lie 15.7 Å apart, and corrected them likewise. That changed their energies by +0.01 eV at +1, +0.04 eV at −1, +0.03 eV at −2 and +0.09 eV at −3. In that cell they and the perfect crystal were last relaxed with four k-points in place of one, which by itself changed their energies by up to 0.04 eV. DD-RSH-CAM wasn't run in that cell, and its energies at those charges are given the same changes. Any other charge takes the change of the nearest one that was repeated.", "As the Fermi level rises through the gap, the defect's charge seems to go from +1 to −3. (+1/−3) isn't settled, and came out 1.87 eV above the valence-band top and 0.29 eV below the conduction-band bottom. It takes more than one electron at once (negative U), and there the charge 0 lies 0.21 eV higher by a hydrogen-like estimate, −1 lies 0.18 eV higher and −2 lies 0.41 eV higher.", "Counting from the valence-band top, the study from r²SCAN+rVV10's energies, in HSE06's gap of 2.0 eV, has (+1/−3) at 1.69 eV. That puts (+1/−3) 0.30 eV below HSE06's conduction-band bottom. Not all of that study's levels are settled.", "At a charge of +1, it has 6 Se at 2.80 to 2.95 Å. At a charge of −3, it has 5 Se at 2.85 to 3.34 Å and 2 As at 2.87 to 2.99 Å, and one As atom has moved 2.6 Å away from it.", "At a charge of −1 it can rearrange, but the best such structure that was found misses being stable by 0.18 eV where it comes nearest: it has 3 As at 2.76 to 2.98 Å and 3 Se at 2.80 to 3.12 Å, and one As atom has moved 1.1 Å away from it.", "The defect's own relaxation in DD-RSH-CAM gained 0.01 eV at +1, 0.03 eV at −1, 0.05 eV at −2 and 0.03 eV at −3.", "The following capture's numbers are only for information, and aren't settled, since one of its two states isn't counted as stable. At a charge of −3 the defect can capture a hole from the valence-band top, which frees 1.46 eV. The atoms then move, by 6.4 amu^½ Å in mass-weighted distance, and give 0.30 eV to phonons, so the emission peaks at 1.16 eV. By the forces that set off that motion, the phonons' mean energy is 11 meV, and so the Huang–Rhys factor is 27. That makes the band 0.14 eV wide at half its height in the cold, and 0.30 eV at 300 K. The two states' parabolas cross 1.1 eV up, which is the classical barrier to capture without light. Any error in DD-RSH-CAM's gap passes into these energies. This capture is at the level (−2/−3), 1.46 eV above the valence-band top and 0.70 eV below the conduction-band bottom. That isn't among the levels above, since the state at a charge of −2 misses being stable by 0.41 eV where it comes nearest. In that state, with one unpaired electron and 62% of the atoms' spin on one As and one Se, it has 4 Se at 2.85 to 3.08 Å and 3 As at 2.89 to 3.43 Å, and one As atom has moved 2.6 Å away from it.", "At a charge of +1 and −1 at least one starting structure didn't settle, or moved atoms too far out for this cell, and is left out. That near the conduction-band bottom, and at so high a charge, (+1/−3) may not lie in the gap at all, given the error of the correction for the cell's size. At a charge of −3 the defect has more electrons than its kind usually holds. The extra electrons may be trapped on the host's atoms beside it, and no run shows whether they would be lower if trapped far away. The study stops at a charge of −3, though the defect may have room for more electrons. So a level may be missing where the Fermi level is high."]}, "run_times": ["HSE06 single point, with a search for lower states, in our DFT code (60 atoms): 703 s on 8 vCPUs (Intel Xeon).", "HSE06 relaxation, with a search for lower states, in our DFT code, 3 runs (60 to 61 atoms): 354 to 1,615 s each on 8 vCPUs (Intel Xeon).", "HSE06 band edges of the host in our DFT code (20 atoms): 18 s on 16 vCPUs (AMD EPYC).", "HSE06 relaxation of the host's own cell in our DFT code (20 atoms): 133 s on 8 vCPUs (Intel Xeon).", "HSE06 band edges of the host in our DFT code (20 atoms): 52 s on 8 vCPUs (AMD EPYC).", "DD-RSH-CAM single point, with a search for lower states, in our DFT code (60 atoms): 956 s on 8 vCPUs (Intel Xeon).", "DD-RSH-CAM relaxation, with a search for lower states, in our DFT code, 3 runs (60 to 61 atoms): 462 to 1,602 s each on 8 vCPUs (AMD EPYC, Intel Xeon).", "DD-RSH-CAM band edges of the host in our DFT code (20 atoms): 24 s on 16 vCPUs (AMD EPYC).", "DD-RSH-CAM relaxation of the host's own cell in our DFT code (20 atoms): 84 s on 8 vCPUs (AMD EPYC).", "DD-RSH-CAM band edges of the host in our DFT code (20 atoms): 127 s on 8 vCPUs (Intel Xeon).", "HSE06 relaxation, with a search for lower states, in our DFT code, 2 runs (61 atoms): 16 to 23 s each on one H100.", "HSE06 single point, with a search for lower states, in our DFT code (61 atoms): 18 s on one H100.", "DD-RSH-CAM relaxation, with a search for lower states, in our DFT code, 2 runs (61 atoms): 21 to 30 s each on one H100.", "DD-RSH-CAM single point, with a search for lower states, in our DFT code (61 atoms): 26 s on one H100.", "HSE06 single point of a reference in our DFT code (1 atoms): 14 s on 8 vCPUs (AMD EPYC).", "r²SCAN+rVV10 single point, with a search for lower states, in our DFT code, 3 runs (60 to 61 atoms): 48 to 99 s each on 8 vCPUs (AMD EPYC, Intel Xeon).", "r²SCAN+rVV10 single point of a reference in our DFT code (1 atoms): 5 s on 8 vCPUs (Intel Xeon)."]}